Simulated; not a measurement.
{"formula": "Na3WO4F", "space_group": "Pnma", "property": "spin–orbit splittings at the band edges", "method": {"name": "r²SCAN with spin–orbit coupling", "program": "dft", "known_error": "In our tests on 11 semiconductors with no atom heavier than tellurium, r²SCAN's split-off energies were typically 5% under the measured ones (in Carrier and Wei, arXiv:cond-mat/0403409), while its gaps are usually too narrow, and its spin splittings have had only one test against measurement (Sakano et al., arXiv:1205.3005)."}, "notes": ["The bands, and so the gap, were made self-consistent with spin–orbit coupling, with no atom moved.", "The crystal has an inversion, which with time reversal keeps every level twofold, so no band's spins are split.", "The remaining notes are on the crystal's structure and ground state.", "In a wide-gap oxide of Ti, V, Nb, Ta, Mo or W, the gap in r²SCAN is typically 0 to 15% below the measured edge of absorption, by our tests."], "values": {"r²SCAN_gap_without_the_coupling_eV": 5.24, "r²SCAN_gap_with_the_coupling_eV": 5.24, "valence_top_at": "Γ", "conduction_bottom_at": "Γ", "valence_spin_splitting_meV": 0, "valence_spin_splitting_coefficient_α_eV_Å": 0, "conduction_spin_splitting_meV": 0, "conduction_spin_splitting_coefficient_α_eV_Å": 0}, "structure": {"cell": {"a": 5.551, "b": 7.505, "c": 12.834}, "sites": [["Na", "4c", 0.2252, 0.25, 0.1079], ["Na", "8d", 0.2234, 0.5414, 0.8199], ["W", "4c", 0.2091, 0.25, 0.5844], ["O", "4c", 0.3244, 0.25, 0.4553], ["O", "4c", 0.3872, 0.25, 0.9205], ["O", "8d", 0.1887, 0.5567, 0.1512], ["F", "4c", 0.0051, 0.25, 0.2686]], "relaxed_in": "r²SCAN", "starting_structure": "a calculated one from the Materials Project"}, "ground_state": {"method": "r²SCAN", "program": "dft", "energy_above_hull_meV_per_atom": 19, "magnetic_order": "none"}, "notes_on_the_results": {"notes": ["Without the coupling, neither edge is a threefold level that lies clear of the other bands, so no split-off energy is given."]}, "run_times": {"this_property": ["r²SCAN+SOC single point with band energies (36 atoms, 16 k-points, with a search for the band edges over many further k-points): 27 s on 16 vCPUs (AMD EPYC)."]}}